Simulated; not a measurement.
{"capacitor": "A film of polar (Pca2₁) ZrO₂ (111), 6 cation planes thick, at the polar bulk's lattice, between Ru(0001) electrodes, with 1/2 O removed for each outermost cation at the top face", "model": "It's a periodic stack at 0 K, which starts as one domain with abrupt, coherent interfaces, though the search may move their outermost anions. One slab of the electrode joins the film's top to the next image's bottom, which shorts the capacitor. The cell's area is 45.7 Å², each plane has 4 of the film's cations, and the electrodes are strained onto it. Unless a change is named, the film starts stoichiometric, with each face ending in a whole plane of O, one for each outermost cation. Its polar axis is at about 55° to its normal. Polarisation is counted from the cubic fluorite's, with every O kept between its two planes of cations.", "method": "Plane-wave PAW DFT in VASP 6.6.1 at 520 eV, with 4 irreducible k-points, Gaussian smearing of 0.15 eV and no spin. For each face the learned potential PET-MAD proposed structures, from a basin-hopping search of the registry and the outermost atoms' places, at one orientation of the electrode. Where it found several low ones, they were ranked by three DFT steps each, in a film of 4 cation planes whose middle was held as in the bulk. The whole stack's atoms and its third cell vector were then relaxed in r²SCAN+rVV10, with PET-MAD proposing the steps. Every other method is a single point on that structure. A barrier is the distance from the Fermi level to the film's band edge, extrapolated to its outermost cations along the straight line of the electrostatic potential at its middle's atoms, whose slope is the field. In a polar (001) fluorite that line is fitted with a tail from each face, which falls to 31% a plane, so its field is the one that the middle would have without the faces' distortions. r²SCAN+rVV10's edges are those of a crystal that repeats the film's middle, on a Γ-centred mesh and without spin–orbit coupling. Each other method's edges are those, moved by its difference from r²SCAN+rVV10 in the bulk. r²SCAN+rVV10, PBEsol, LDA and RPBE, whose gaps are too small, are each self-consistent in the whole stack, as is TASK, whose gap is wider. The values with HSE06's edges keep r²SCAN+rVV10's potential and Fermi level in the stack. The polarisation is the Berry phase of the crystal that repeats the middle, and the displacement field adds the electrons' response to the film's field, by PBEsol's optical permittivity. A layer's offset is null where it lacks a fifth or more of the bulk's anions. A contact is a pair within 1.2 times the sum of its covalent radii, and isn't a bond where anions lie between two metals.", "known_errors": "These ideal interfaces miss our marks against measured ones, which are rough, oxidised and full of defects. Our 52 barriers with HSE06's edges are a mean of 0.6 eV (28%) off, counting three that we couldn't calculate as wholly wrong, and their changes between electrodes 0.47 eV (94%), with 71% of signs right. In GaN the Fermi level always came out too near the valence band, by up to 1.2 eV. In our own tests, HSE06 in the whole stack differed from its edges alone by a mean of 0.15 eV, and by up to 0.7 (25%). An electrode twice as thick moved two stacks' barriers by up to 0.07 eV (3%), and Quantum ESPRESSO matched VASP's PBEsol barriers to a mean of 0.01 eV (under 1%). The barriers' changes on switching also miss our mark. Eight are a mean of 0.7 eV (130%) from measured ones, which is worse than guessing no change. SrRuO₃'s screening length on BaTiO₃ is 2.1 and 3.4 times two measured ones. An electrode twice as thick moved two stacks' changes by 0.05 eV (14 and 10%). The four built-in voltages that we checked against measurements were a mean of 1.3 V (about 190%) off, and two had the wrong sign. These energies have no measured values to be checked against. Faces of nearly the same energy can have very different barriers, and the search can miss a lower one. Between HfO₂, Hf₀.₅Zr₀.₅O₂ and ZrO₂ on one electrode, beyond the usual shift between those films, 30% of the barriers differed by over 0.25 eV (14% of their mean), and the worst by 2.5 eV, which can reverse the change on switching. So such a difference may come from the face that was found, and not from the film or electrode.", "numerical_checks": {"polarised_upwards": "The relaxation took 5 DFT points, and left a largest force of 0.017 eV/Å. A single point with spin ended with no moment over 0.05 µB. A finer k-mesh moves PBEsol's barriers by up to 0.003 eV (0.1% of its gap), and the voltage across the film from -0.120 to -0.121 V (by 1%).", "polarised_downwards": "The relaxation took 5 DFT points, and left a largest force of 0.019 eV/Å. A single point with spin ended with no moment over 0.05 µB. A finer k-mesh moves PBEsol's barriers by up to 0.007 eV (0.2% of its gap), and the voltage across the film from -0.362 to -0.360 V (by 0%)."}, "the_film's_bulk": {"lattice": "stress-free", "atoms_in_its_cell": 12, "that_cell's_r²SCAN+rVV10_edges_A": [5.269, 5.059, 5.081], "angles_deg": [90.0, 90.0, 90.0], "gaps_eV": {"r²SCAN+rVV10": 4.39, "PBEsol": 3.83, "LDA": 3.79, "RPBE": 3.93, "TASK": 5.1, "HSE06": 5.53}, "the_polar_phase's_r²SCAN+rVV10_polarisation_across_the_film_uC_per_cm2": 31.7, "its_PBEsol_optical_permittivity": 5.53}, "the_electrodes": {"crystal": "hcp Ru", "face": "Ru(0001)", "r²SCAN+rVV10_bulk_a_b_c_A": [2.699, 2.699, 4.255], "principal_strains_to_fit_the_film_percent": [3.1, 0.4], "atomic_planes": 6, "atoms_in_its_first_plane": {"Ru": 7}}, "on_switching": {"about": "Each polarity has its own lowest interfaces, so these include any change in their bonding or registry, which a real electrode may not follow. The effective screening length is ε₀ times the barrier's change over the displacement field's, and is negative where that bonding outweighs the imperfect screening.", "the_bottom_electrode": {"electron_barrier_with_the_polarisation_pointing_away_less_towards_it_eV": {"r²SCAN+rVV10": -0.28, "PBEsol": -0.24, "LDA": -0.24, "RPBE": -0.24, "TASK": -0.3, "the_methods_agree_in_sign": "yes", "PBEsol_on_a_finer_k-mesh": -0.23}, "r²SCAN+rVV10_effective_screening_length_A": -0.036}, "the_top_electrode": {"electron_barrier_with_the_polarisation_pointing_away_less_towards_it_eV": {"r²SCAN+rVV10": 0.01, "PBEsol": 0.0, "LDA": 0.0, "RPBE": -0.01, "TASK": 0.01, "the_methods_agree_in_sign": "too close to tell", "PBEsol_on_a_finer_k-mesh": -0.01}, "r²SCAN+rVV10_effective_screening_length_A": 0.001}, "built-in_voltage_as_the_top's_electron_barrier_less_the_bottom's_interpolated_to_no_displacement_field_V": {"r²SCAN+rVV10": -0.25, "PBEsol": -0.22, "LDA": -0.23, "RPBE": -0.22, "TASK": -0.27, "the_methods_agree_in_sign": "yes"}, "mean_of_the_two_electron_barriers_upwards_less_downwards_eV": {"r²SCAN+rVV10": -0.14, "PBEsol": -0.12, "LDA": -0.12, "RPBE": -0.12, "TASK": -0.16, "the_methods_agree_in_sign": "yes"}, "energy_polarised_upwards_less_downwards_J_per_m2": {"r²SCAN+rVV10": -0.11, "PBEsol": -0.11, "LDA": -0.1, "RPBE": -0.16, "the_methods_agree_in_sign": "yes", "PBEsol_on_a_finer_k-mesh": -0.11}, "r²SCAN+rVV10_voltage_on_the_top_electrode_that_would_make_both_equally_stable_to_first_order_V": 0.16}, "what_the_change_does": {"about": "These are against the same capacitor with no change. The changed face was searched afresh, so they include any change in its reconstruction or registry, which can outweigh a small change's own effect. The O goes to O₂ at 0 K, with no zero-point energy or correction of the molecule's binding.", "without_the_change": "It stays polar, with 112% of the bulk's polarisation across its middle.", "polarised_upwards": {"outcome": "It stays polar, with 93% of the bulk's polarisation across its middle.", "shift_of_the_top's_electron_barrier_eV": {"r²SCAN+rVV10": -0.43, "PBEsol": -0.38, "LDA": -0.39, "RPBE": -0.38, "TASK": -0.47, "the_methods_agree_in_sign": "yes"}, "energy_of_the_change_eV_for_each_atom_removed": {"r²SCAN+rVV10": 3.81, "PBEsol": 3.47, "LDA": 3.91, "RPBE": 3.02, "the_methods_agree_in_sign": "yes", "PBEsol_on_a_finer_k-mesh": 3.46}}, "polarised_downwards": {"outcome": "It stays polar, with 118% of the bulk's polarisation across its middle.", "shift_of_the_top's_electron_barrier_eV": {"r²SCAN+rVV10": -0.2, "PBEsol": -0.19, "LDA": -0.19, "RPBE": -0.19, "TASK": -0.21, "the_methods_agree_in_sign": "yes"}, "energy_of_the_change_eV_for_each_atom_removed": {"r²SCAN+rVV10": 3.97, "PBEsol": 3.63, "LDA": 4.05, "RPBE": 3.24, "the_methods_agree_in_sign": "yes", "PBEsol_on_a_finer_k-mesh": 3.62}}}, "polarised_upwards": {"outcome": "It stays polar, with 93% of the bulk's polarisation across its middle.", "between_the_outermost_cation_planes_A": 14.86, "barriers_at_the_bottom_and_top_eV": {"HSE06's edges on r²SCAN+rVV10's line-up": {"for_electrons": [1.97, 1.83], "for_holes": [3.56, 3.69]}, "r²SCAN+rVV10": {"for_electrons": [1.56, 1.42], "for_holes": [2.83, 2.96]}, "PBEsol": {"for_electrons": [1.32, 1.2], "for_holes": [2.5, 2.62]}, "LDA": {"for_electrons": [1.27, 1.15], "for_holes": [2.51, 2.63]}, "RPBE": {"for_electrons": [1.37, 1.26], "for_holes": [2.55, 2.66]}, "TASK": {"for_electrons": [1.88, 1.74], "for_holes": [3.21, 3.36]}, "PBEsol_on_a_finer_k-mesh": {"for_electrons": [1.32, 1.2], "for_holes": [2.5, 2.62]}}, "upward_field_in_the_film_MV_per_cm": {"r²SCAN+rVV10": -0.9, "PBEsol": -0.8, "LDA": -0.8, "RPBE": -0.8, "TASK": -1.0}, "r²SCAN+rVV10_in_the_middle": {"upward_polarisation_of_its_structure_at_no_field_uC_per_cm2": 29.5, "upward_displacement_field_uC_per_cm2": 29.1, "strain_across_the_film_percent": 0.1}, "r²SCAN+rVV10_cation_planes_from_the_bottom": {"height_A": [0.0, 2.98, 5.95, 8.92, 11.88, 14.86], "cations'_offset_above_their_layer's_anions_A": [0.14, 0.17, 0.16, 0.16, 0.16, null], "that_offset_in_the_bulk_A": [0.17, 0.17, 0.17, 0.17, 0.17, 0.17], "states_at_the_Fermi_level_per_eV_and_cation": [0.097, 0.0053, 0.00034, 0.00039, 0.0086, 0.17], "cations'_mean_Bader_charge_e": [2.57, 2.68, 2.68, 2.68, 2.68, 2.3]}, "r²SCAN+rVV10_interfaces": {"bottom": {"outermost_cations_to_the_electrode's_first_plane_A": 2.87, "that_plane's_buckling_A": 0.15, "outermost_non-metals'_heights_beyond_those_cations_A": {"O": [0.71, 0.81, 0.82, 0.96]}, "contacts_from_the_film_to_the_electrode": [{"pair": "O–Ru", "per_nm2": 10.9, "shortest_and_mean_A": [1.98, 2.18]}, {"pair": "Zr–Ru", "per_nm2": 32.8, "shortest_and_mean_A": [2.92, 3.43]}], "Bader_charge_of_the_electrode's_nearer_half_e_per_nm2": 1.22, "outermost_non-metals'_mean_Bader_charges_e": {"O": -1.25}, "search": "Of 192 structures relaxed on PET-MAD, no other was distinct and low enough to try in DFT."}, "top": {"outermost_cations_to_the_electrode's_first_plane_A": 2.47, "that_plane's_buckling_A": 0.14, "outermost_non-metals'_heights_beyond_those_cations_A": {"O": [0.11, 0.41]}, "contacts_from_the_film_to_the_electrode": [{"pair": "O–Ru", "per_nm2": 4.4, "shortest_and_mean_A": [2.15, 2.23]}, {"pair": "Zr–Ru", "per_nm2": 35.0, "shortest_and_mean_A": [2.64, 3.16]}], "Bader_charge_of_the_electrode's_nearer_half_e_per_nm2": -3.74, "outermost_non-metals'_mean_Bader_charges_e": {"O": -1.28}, "search": "Of 192 structures relaxed on PET-MAD, no other was distinct and low enough to try in DFT."}}, "r²SCAN+rVV10_structure": {"formula": "O46Zr24Ru42", "cell_A": [[-3.504, 6.256, 0.0], [-7.305, 0.0, 0.0], [0.954, 3.125, 30.615]], "only_these_atoms_are_printed": "those from 0.7 Å inside the outermost cations' planes to 3.7 Å outside", "atoms_x_y_z_A": "Ru -5.85 2.96 -2.93; Ru -7.89 4.72 -2.93; Ru -3.83 1.15 -2.90; Ru -6.36 0.37 -2.89; Ru -1.19 2.01 -2.86; Ru -3.30 3.85 -2.81; Ru -5.36 5.61 -2.78; O -7.87 4.49 -0.96; O -1.09 1.62 -0.82; O -5.66 1.06 -0.81; O -3.32 4.20 -0.71; O -5.51 5.36 -0.40; Zr -5.22 3.19 -0.09; Zr -3.55 6.21 -0.09; Zr -7.38 6.24 -0.02; Zr -8.99 3.24 0.19; O -3.57 2.01 0.54; Zr -6.80 4.42 14.78; Zr -3.26 4.33 14.86; Zr -1.00 1.29 14.90; Zr -4.97 1.38 14.91; O -8.68 3.55 14.97; O -6.69 0.08 15.27; Ru -8.60 3.94 17.25; Ru -4.02 3.08 17.28; Ru -5.99 4.92 17.33; Ru -3.32 5.89 17.33; Ru -1.96 1.33 17.36; Ru -6.52 2.26 17.38; Ru -4.47 0.48 17.39"}}, "polarised_downwards": {"outcome": "It stays polar, with 118% of the bulk's polarisation across its middle.", "between_the_outermost_cation_planes_A": 14.8, "barriers_at_the_bottom_and_top_eV": {"HSE06's edges on r²SCAN+rVV10's line-up": {"for_electrons": [2.24, 1.84], "for_holes": [3.25, 3.65]}, "r²SCAN+rVV10": {"for_electrons": [1.83, 1.43], "for_holes": [2.52, 2.92]}, "PBEsol": {"for_electrons": [1.56, 1.2], "for_holes": [2.23, 2.59]}, "LDA": {"for_electrons": [1.51, 1.15], "for_holes": [2.24, 2.6]}, "RPBE": {"for_electrons": [1.62, 1.25], "for_holes": [2.27, 2.64]}, "TASK": {"for_electrons": [2.18, 1.75], "for_holes": [2.88, 3.31]}, "PBEsol_on_a_finer_k-mesh": {"for_electrons": [1.55, 1.19], "for_holes": [2.24, 2.6]}}, "upward_field_in_the_film_MV_per_cm": {"r²SCAN+rVV10": -2.7, "PBEsol": -2.4, "LDA": -2.5, "RPBE": -2.5, "TASK": -2.9}, "r²SCAN+rVV10_in_the_middle": {"upward_polarisation_of_its_structure_at_no_field_uC_per_cm2": -37.4, "upward_displacement_field_uC_per_cm2": -38.7, "strain_across_the_film_percent": -0.1}, "r²SCAN+rVV10_cation_planes_from_the_bottom": {"height_A": [0.0, 2.94, 5.9, 8.86, 11.82, 14.8], "cations'_offset_above_their_layer's_anions_A": [-0.25, -0.19, -0.2, -0.2, -0.19, null], "that_offset_in_the_bulk_A": [-0.17, -0.17, -0.17, -0.17, -0.17, -0.17], "states_at_the_Fermi_level_per_eV_and_cation": [0.13, 0.0061, 0.00037, 0.00041, 0.0073, 0.15], "nearest_phase_of_each_layer": ["polar downwards, but distorted", "polar downwards", "polar downwards", "polar downwards", "polar downwards", null], "cations'_mean_Bader_charge_e": [2.51, 2.68, 2.68, 2.68, 2.68, 2.4]}, "r²SCAN+rVV10_interfaces": {"bottom": {"outermost_cations_to_the_electrode's_first_plane_A": 2.78, "that_plane's_buckling_A": 0.15, "outermost_non-metals'_heights_beyond_those_cations_A": {"O": [-0.36, 0.66, 0.71, 0.78]}, "contacts_from_the_film_to_the_electrode": [{"pair": "O–Ru", "per_nm2": 6.6, "shortest_and_mean_A": [2.03, 2.09]}, {"pair": "Zr–Ru", "per_nm2": 30.6, "shortest_and_mean_A": [2.96, 3.34]}], "Bader_charge_of_the_electrode's_nearer_half_e_per_nm2": -0.83, "outermost_non-metals'_mean_Bader_charges_e": {"O": -1.27}, "search": "PET-MAD relaxed 192 structures, and DFT tried 4. In J/m² over the chosen one they had 0.01, 0.00, 0.11, 0.26 in r²SCAN+rVV10, roughly, and -0.00, 0.00, 0.07, 0.27 on PET-MAD."}, "top": {"outermost_cations_to_the_electrode's_first_plane_A": 2.59, "that_plane's_buckling_A": 0.17, "outermost_non-metals'_heights_beyond_those_cations_A": {"O": [0.48, 0.55]}, "contacts_from_the_film_to_the_electrode": [{"pair": "O–Ru", "per_nm2": 6.6, "shortest_and_mean_A": [2.07, 2.19]}, {"pair": "Zr–Ru", "per_nm2": 35.0, "shortest_and_mean_A": [2.76, 3.25]}], "Bader_charge_of_the_electrode's_nearer_half_e_per_nm2": -2.19, "outermost_non-metals'_mean_Bader_charges_e": {"O": -1.27}, "search": "Of 192 structures relaxed on PET-MAD, no other was distinct and low enough to try in DFT."}}, "r²SCAN+rVV10_structure": {"formula": "O46Zr24Ru42", "cell_A": [[-3.504, 6.256, 0.0], [-7.305, 0.0, 0.0], [1.664, 1.1, 30.577]], "only_these_atoms_are_printed": "those from 0.7 Å inside the outermost cations' planes to 3.7 Å outside", "atoms_x_y_z_A": "Ru -8.31 2.17 -2.85; Ru -6.21 0.39 -2.81; Ru -5.62 3.01 -2.80; Ru -2.98 3.91 -2.79; Ru -3.54 1.29 -2.77; Ru -7.75 4.85 -2.74; Ru -4.93 5.84 -2.70; O -5.82 2.85 -0.78; O -7.89 4.53 -0.71; O -4.28 6.15 -0.66; Zr -5.95 4.89 -0.08; Zr -9.79 4.94 -0.04; Zr -7.62 1.97 0.02; Zr -4.09 1.97 0.11; O -2.19 2.70 0.36; O -5.82 0.72 0.56; O -7.46 4.28 14.24; Zr -1.87 3.04 14.68; Zr -5.62 3.09 14.80; Zr -7.02 6.21 14.84; Zr -7.37 0.13 14.87; O -5.35 0.81 15.08; O -5.17 5.10 15.28; O -7.46 2.09 15.35; Ru -5.52 0.33 17.31; Ru -2.44 3.90 17.33; Ru -4.55 5.54 17.35; Ru -3.00 1.25 17.38; Ru -7.63 2.14 17.41; Ru -7.10 4.80 17.43; Ru -4.98 2.97 17.48"}}, "run_times": ["r²SCAN+rVV10 relaxation of the film's bulk crystal in VASP (12 atoms): 715 s on 32 vCPUs (AMD EPYC).", "r²SCAN+rVV10, PBEsol, LDA, RPBE, TASK band edges of the film's bulk crystal in VASP (12 atoms): 106 s on 32 vCPUs (AMD EPYC).", "HSE06 band edges of the film's bulk crystal in VASP (12 atoms): 2,530 s on 32 vCPUs (AMD EPYC).", "r²SCAN+rVV10 Berry phases and PBEsol optical permittivity of the film's bulk crystal in VASP (12 atoms): 964 s on 32 vCPUs (AMD EPYC).", "r²SCAN+rVV10 relaxation of an electrode's bulk crystal in VASP (2 atoms): 217 s on 16 vCPUs (AMD EPYC).", "r²SCAN+rVV10 relaxation and single points of a molecule in VASP (2 atoms): 313 s on 16 vCPUs (AMD EPYC).", "search for an interface's structure with the learned potential PET-MAD, 4 runs (76 to 78 atoms): 400 to 467 s each on 32 vCPUs (AMD EPYC).", "first relaxation of a capacitor with the learned potential PET-MAD, 7 runs (90 to 114 atoms): 13 to 20 s each on 8 vCPUs (AMD EPYC, Intel Xeon).", "r²SCAN+rVV10 relaxation of a capacitor in VASP, with steps from PET-MAD, 7 runs (90 to 114 atoms): 1,724 to 4,012 s each on 32 vCPUs (AMD EPYC, Intel Xeon).", "r²SCAN+rVV10 single point of a capacitor in VASP, with Bader charges by critic2, 3 runs (112 to 114 atoms): 679 to 1,133 s each on 32 vCPUs (AMD EPYC).", "PBEsol, LDA, RPBE single points of a capacitor in VASP, 3 runs (112 to 114 atoms): 902 to 1,164 s each on 32 vCPUs (AMD EPYC).", "PBEsol single point of a capacitor in VASP, 3 runs (112 to 114 atoms): 878 to 1,298 s each on 32 vCPUs (AMD EPYC, Intel Xeon).", "r²SCAN+rVV10 single point of a capacitor with spin in VASP, 3 runs (112 to 114 atoms): 1,905 to 3,815 s each on 32 vCPUs (AMD EPYC).", "TASK single point of a capacitor in VASP, 3 runs (112 to 114 atoms): 1,017 to 1,681 s each on 32 vCPUs (AMD EPYC, Intel Xeon).", "r²SCAN+rVV10 band edges and Berry phase of a crystal that repeats the film's middle in VASP, 3 runs (12 atoms): 83 to 120 s each on 32 vCPUs (AMD EPYC, Intel Xeon)."]}